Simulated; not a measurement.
{"formula": "KZn2(HPO4)(PO4)", "space_group": "P-1", "property": "infrared spectrum", "method": {"name": "r²SCAN, from the harmonic vibrations at Γ and the Born charges", "program": "dft", "known_error": "In our tests of r²SCAN on 200 measured infrared and Raman lines of 41 crystals, half of the frequencies were within 1.6% and nine in ten within 7%, soft ones worst, but no intensity was compared with a measurement."}, "notes": ["By symmetry, the optical modes are 42Ag, seen in Raman spectra alone; and 39Au, seen in infrared spectra alone.", "Only a few kinds of bond are examined in naming a mode's motion, so it may also stretch others.", "The lines are at their harmonic, transverse frequencies. Stability away from Γ wasn't calculated. Intensities are areas, averaged over directions and for a mole of the formula as it's written. A relative one has the largest as 100, and is null where symmetry forbids the line. Only the main shares of the kinetic energy are given.", "Harmonic stretches of bonds to H lie several per cent above the real ones.", "The remaining notes are on the crystal's structure and ground state.", "The gap in r²SCAN is typically 20 to 30% too narrow, by our tests."], "values": {"infrared_active_lines": 39, "strongest_line_cm-1": 3050, "its_intensity_km_per_mol": 2995, "total_intensity_km_per_mol": 10191, "highest_polar_longitudinal_frequency_cm-1": 3102, "lines": [{"frequency_cm-1": 50, "symmetry": "Ag", "relative_intensity": null, "raman_active": true, "kinetic_energy": "O 41%, Zn 35%, P 17%"}, {"frequency_cm-1": 71, "symmetry": "Ag", "relative_intensity": null, "raman_active": true, "kinetic_energy": "O 44%, Zn 27%, K 16%"}, {"frequency_cm-1": 78, "symmetry": "Au", "relative_intensity": 0, "raman_active": false, "kinetic_energy": "O 45%, Zn 26%, P 17%"}, {"frequency_cm-1": 80, "symmetry": "Ag", "relative_intensity": null, "raman_active": true, "kinetic_energy": "O 37%, Zn 34%, K 24%"}, {"frequency_cm-1": 88, "symmetry": "Au", "relative_intensity": 0, "raman_active": false, "kinetic_energy": "K 40%, O 36%, Zn 18%"}, {"frequency_cm-1": 88, "symmetry": "Ag", "relative_intensity": null, "raman_active": true, "kinetic_energy": "K 49%, O 25%, Zn 20%"}, {"frequency_cm-1": 90, "symmetry": "Ag", "relative_intensity": null, "raman_active": true, "kinetic_energy": "O 44%, Zn 32%"}, {"frequency_cm-1": 94, "symmetry": "Au", "relative_intensity": 0, "raman_active": false, "kinetic_energy": "O 55%, K 28%"}, {"frequency_cm-1": 101, "symmetry": "Au", "relative_intensity": 0, "raman_active": false, "kinetic_energy": "O 48%, Zn 39%"}, {"frequency_cm-1": 105, "symmetry": "Ag", "relative_intensity": null, "raman_active": true, "kinetic_energy": "O 51%, Zn 35%"}, {"frequency_cm-1": 108, "symmetry": "Au", "relative_intensity": 0, "raman_active": false, "kinetic_energy": "O 48%, Zn 38%"}, {"frequency_cm-1": 110, "symmetry": "Ag", "relative_intensity": null, "raman_active": true, "kinetic_energy": "O 63%, Zn 19%"}, {"frequency_cm-1": 116, "symmetry": "Ag", "relative_intensity": null, "raman_active": true, "kinetic_energy": "O 40%, Zn 37%"}, {"frequency_cm-1": 124, "symmetry": "Au", "relative_intensity": 2, "raman_active": false, "kinetic_energy": "K 47%, O 44%"}, {"frequency_cm-1": 125, "symmetry": "Ag", "relative_intensity": null, "raman_active": true, "kinetic_energy": "K 47%, O 30%, Zn 19%"}, {"frequency_cm-1": 127, "symmetry": "Ag", "relative_intensity": null, "raman_active": true, "kinetic_energy": "O 52%, K 24%, Zn 18%"}, {"frequency_cm-1": 141, "symmetry": "Au", "relative_intensity": 0, "raman_active": false, "kinetic_energy": "O 40%, K 36%, Zn 20%"}, {"frequency_cm-1": 143, "symmetry": "Ag", "relative_intensity": null, "raman_active": true, "kinetic_energy": "O 44%, Zn 25%, K 20%"}, {"frequency_cm-1": 144, "symmetry": "Au", "relative_intensity": 3, "raman_active": false, "kinetic_energy": "O 49%, K 26%, Zn 18%"}, {"frequency_cm-1": 149, "symmetry": "Au", "relative_intensity": 2, "raman_active": false, "kinetic_energy": "O 52%, K 24%, Zn 21%"}, {"frequency_cm-1": 163, "symmetry": "Ag", "relative_intensity": null, "raman_active": true, "kinetic_energy": "K 49%, Zn 24%, O 23%"}, {"frequency_cm-1": 181, "symmetry": "Au", "relative_intensity": 0, "raman_active": false, "kinetic_energy": "O 48%, K 29%"}, {"frequency_cm-1": 188, "symmetry": "Ag", "relative_intensity": null, "raman_active": true, "kinetic_energy": "O 52%, Zn 32%"}, {"frequency_cm-1": 195, "symmetry": "Au", "relative_intensity": 3, "raman_active": false, "kinetic_energy": "Zn 44%, O 43%"}, {"frequency_cm-1": 208, "symmetry": "Ag", "relative_intensity": null, "raman_active": true, "kinetic_energy": "O 57%"}, {"frequency_cm-1": 212, "symmetry": "Au", "relative_intensity": 7, "raman_active": false, "kinetic_energy": "Zn 51%, O 42%"}, {"frequency_cm-1": 219, "symmetry": "Ag", "relative_intensity": null, "raman_active": true, "kinetic_energy": "O 53%, Zn 40%"}, {"frequency_cm-1": 230, "symmetry": "Au", "relative_intensity": 0, "raman_active": false, "kinetic_energy": "O 47%, Zn 46%"}, {"frequency_cm-1": 235, "symmetry": "Ag", "relative_intensity": null, "raman_active": true, "kinetic_energy": "Zn 52%, O 42%"}, {"frequency_cm-1": 251, "symmetry": "Au", "relative_intensity": 1, "raman_active": false, "kinetic_energy": "O 71%, Zn 22%"}, {"frequency_cm-1": 261, "symmetry": "Ag", "relative_intensity": null, "raman_active": true, "kinetic_energy": "O 64%, Zn 22%"}, {"frequency_cm-1": 285, "symmetry": "Ag", "relative_intensity": null, "raman_active": true, "kinetic_energy": "O 66%, Zn 24%"}, {"frequency_cm-1": 291, "symmetry": "Ag", "relative_intensity": null, "raman_active": true, "kinetic_energy": "O 73%, Zn 16%"}, {"frequency_cm-1": 292, "symmetry": "Au", "relative_intensity": 4, "raman_active": false, "kinetic_energy": "O 59%, Zn 21%, P 18%"}, {"frequency_cm-1": 294, "symmetry": "Au", "relative_intensity": 0, "raman_active": false, "kinetic_energy": "O 80%"}, {"frequency_cm-1": 305, "symmetry": "Au", "relative_intensity": 3, "raman_active": false, "kinetic_energy": "O 55%, Zn 38%"}, {"frequency_cm-1": 314, "symmetry": "Ag", "relative_intensity": null, "raman_active": true, "kinetic_energy": "O 52%, Zn 31%, P 17%"}, {"frequency_cm-1": 344, "symmetry": "Au", "relative_intensity": 4, "raman_active": false, "kinetic_energy": "O 70%, Zn 21%"}, {"frequency_cm-1": 351, "symmetry": "Ag", "relative_intensity": null, "raman_active": true, "kinetic_energy": "O 79%"}, {"frequency_cm-1": 380, "symmetry": "Ag", "relative_intensity": null, "raman_active": true, "kinetic_energy": "O 93%", "motion": "bends HPO₄ groups"}, {"frequency_cm-1": 398, "symmetry": "Au", "relative_intensity": 2, "raman_active": false, "kinetic_energy": "O 91%", "motion": "bends HPO₄ groups"}, {"frequency_cm-1": 417, "symmetry": "Ag", "relative_intensity": null, "raman_active": true, "kinetic_energy": "O 88%", "motion": "bends PO₄ groups"}, {"frequency_cm-1": 417, "symmetry": "Au", "relative_intensity": 3, "raman_active": false, "kinetic_energy": "O 87%", "motion": "bends PO₄ groups"}, {"frequency_cm-1": 472, "symmetry": "Au", "relative_intensity": 1, "raman_active": false, "kinetic_energy": "O 80%, P 16%", "motion": "bends PO₄ groups"}, {"frequency_cm-1": 480, "symmetry": "Ag", "relative_intensity": null, "raman_active": true, "kinetic_energy": "O 85%", "motion": "bends PO₄ groups"}, {"frequency_cm-1": 494, "symmetry": "Au", "relative_intensity": 2, "raman_active": false, "kinetic_energy": "O 89%", "motion": "bends HPO₄ groups"}, {"frequency_cm-1": 496, "symmetry": "Ag", "relative_intensity": null, "raman_active": true, "kinetic_energy": "O 86%", "motion": "bends HPO₄ groups"}, {"frequency_cm-1": 508, "symmetry": "Ag", "relative_intensity": null, "raman_active": true, "kinetic_energy": "O 72%, P 27%", "motion": "bends HPO₄ groups"}, {"frequency_cm-1": 518, "symmetry": "Au", "relative_intensity": 4, "raman_active": false, "kinetic_energy": "O 75%, P 23%", "motion": "bends HPO₄ groups"}, {"frequency_cm-1": 557, "symmetry": "Ag", "relative_intensity": null, "raman_active": true, "kinetic_energy": "O 73%, P 24%", "motion": "bends PO₄ groups"}, {"frequency_cm-1": 559, "symmetry": "Au", "relative_intensity": 3, "raman_active": false, "kinetic_energy": "O 74%, P 23%", "motion": "bends PO₄ groups"}, {"frequency_cm-1": 584, "symmetry": "Au", "relative_intensity": 9, "raman_active": false, "kinetic_energy": "O 74%, P 24%", "motion": "bends HPO₄ groups"}, {"frequency_cm-1": 587, "symmetry": "Ag", "relative_intensity": null, "raman_active": true, "kinetic_energy": "O 78%, P 19%", "motion": "bends HPO₄ groups"}, {"frequency_cm-1": 593, "symmetry": "Ag", "relative_intensity": null, "raman_active": true, "kinetic_energy": "O 74%, P 19%", "motion": "bends HPO₄ groups"}, {"frequency_cm-1": 594, "symmetry": "Au", "relative_intensity": 0, "raman_active": false, "kinetic_energy": "O 76%, P 22%", "motion": "bends PO₄ groups"}, {"frequency_cm-1": 600, "symmetry": "Au", "relative_intensity": 3, "raman_active": false, "kinetic_energy": "O 71%, P 24%", "motion": "bends HPO₄ groups"}, {"frequency_cm-1": 601, "symmetry": "Ag", "relative_intensity": null, "raman_active": true, "kinetic_energy": "O 74%, P 22%", "motion": "bends PO₄ groups"}, {"frequency_cm-1": 626, "symmetry": "Au", "relative_intensity": 6, "raman_active": false, "kinetic_energy": "O 72%, P 27%", "motion": "bends PO₄ groups"}, {"frequency_cm-1": 632, "symmetry": "Ag", "relative_intensity": null, "raman_active": true, "kinetic_energy": "O 74%, P 23%", "motion": "bends PO₄ groups"}, {"frequency_cm-1": 827, "symmetry": "Ag", "relative_intensity": null, "raman_active": true, "kinetic_energy": "H 94%", "motion": "bends HPO₄ groups"}, {"frequency_cm-1": 838, "symmetry": "Au", "relative_intensity": 4, "raman_active": false, "kinetic_energy": "H 93%", "motion": "bends HPO₄ groups"}, {"frequency_cm-1": 909, "symmetry": "Au", "relative_intensity": 8, "raman_active": false, "kinetic_energy": "O 79%, P 19%", "motion": "stretches P–O"}, {"frequency_cm-1": 915, "symmetry": "Ag", "relative_intensity": null, "raman_active": true, "kinetic_energy": "O 75%, P 24%", "motion": "stretches P–O"}, {"frequency_cm-1": 933, "symmetry": "Ag", "relative_intensity": null, "raman_active": true, "kinetic_energy": "O 76%, P 23%", "motion": "stretches P–O"}, {"frequency_cm-1": 941, "symmetry": "Au", "relative_intensity": 18, "raman_active": false, "kinetic_energy": "O 78%, P 21%", "motion": "stretches P–O"}, {"frequency_cm-1": 989, "symmetry": "Ag", "relative_intensity": null, "raman_active": true, "kinetic_energy": "O 74%, P 25%", "motion": "stretches P–O"}, {"frequency_cm-1": 1017, "symmetry": "Au", "relative_intensity": 20, "raman_active": false, "kinetic_energy": "O 82%, P 18%", "motion": "stretches P–O"}, {"frequency_cm-1": 1023, "symmetry": "Ag", "relative_intensity": null, "raman_active": true, "kinetic_energy": "O 88%", "motion": "stretches P–O"}, {"frequency_cm-1": 1042, "symmetry": "Au", "relative_intensity": 22, "raman_active": false, "kinetic_energy": "O 68%, P 31%", "motion": "stretches P–O"}, {"frequency_cm-1": 1057, "symmetry": "Au", "relative_intensity": 46, "raman_active": false, "kinetic_energy": "O 63%, P 36%", "motion": "stretches P–O antisymmetrically"}, {"frequency_cm-1": 1069, "symmetry": "Ag", "relative_intensity": null, "raman_active": true, "kinetic_energy": "O 61%, P 39%", "motion": "stretches P–O antisymmetrically"}, {"frequency_cm-1": 1083, "symmetry": "Ag", "relative_intensity": null, "raman_active": true, "kinetic_energy": "O 61%, P 39%", "motion": "stretches P–O antisymmetrically"}, {"frequency_cm-1": 1092, "symmetry": "Au", "relative_intensity": 21, "raman_active": false, "kinetic_energy": "O 58%, P 41%", "motion": "stretches P–O antisymmetrically"}, {"frequency_cm-1": 1093, "symmetry": "Ag", "relative_intensity": null, "raman_active": true, "kinetic_energy": "O 58%, P 40%", "motion": "stretches P–O antisymmetrically"}, {"frequency_cm-1": 1105, "symmetry": "Au", "relative_intensity": 18, "raman_active": false, "kinetic_energy": "O 59%, P 37%", "motion": "stretches P–O antisymmetrically"}, {"frequency_cm-1": 1134, "symmetry": "Au", "relative_intensity": 14, "raman_active": false, "kinetic_energy": "O 64%, P 36%", "motion": "stretches P–O antisymmetrically"}, {"frequency_cm-1": 1146, "symmetry": "Ag", "relative_intensity": null, "raman_active": true, "kinetic_energy": "O 61%, P 38%", "motion": "stretches P–O antisymmetrically"}, {"frequency_cm-1": 1244, "symmetry": "Au", "relative_intensity": 5, "raman_active": false, "kinetic_energy": "H 88%", "motion": "bends HPO₄ groups"}, {"frequency_cm-1": 1285, "symmetry": "Ag", "relative_intensity": null, "raman_active": true, "kinetic_energy": "H 90%", "motion": "bends HPO₄ groups"}, {"frequency_cm-1": 2980, "symmetry": "Ag", "relative_intensity": null, "raman_active": true, "kinetic_energy": "H 93%", "motion": "stretches O–H"}, {"frequency_cm-1": 3050, "symmetry": "Au", "relative_intensity": 100, "raman_active": false, "kinetic_energy": "H 93%", "motion": "stretches O–H"}]}, "structure": {"cell": {"a": 5.2, "b": 8.848, "c": 9.453, "alpha": 97.1, "beta": 101.8, "gamma": 107.02}, "sites": [["K", "2i", 0.0939, 0.3026, 0.3201], ["Zn", "2i", 0.1858, 0.8868, 0.109], ["Zn", "2i", 0.2752, 0.3843, 0.7643], ["H", "2i", 0.4645, 0.9237, 0.606], ["P", "2i", 0.3514, 0.7503, 0.3961], ["P", "2i", 0.4126, 0.2452, 0.0532], ["O", "2i", 0.0871, 0.6073, 0.3299], ["O", "2i", 0.2134, 0.2332, 0.8991], ["O", "2i", 0.2451, 0.1129, 0.1211], ["O", "2i", 0.3142, 0.7758, 0.9657], ["O", "2i", 0.3471, 0.8095, 0.5606], ["O", "2i", 0.3599, 0.8921, 0.3161], ["O", "2i", 0.3913, 0.3006, 0.5967], ["O", "2i", 0.464, 0.4067, 0.1514]], "relaxed_in": "r²SCAN", "starting_structure": "a measured one from the Crystallography Open Database"}, "ground_state": {"method": "r²SCAN", "program": "dft", "energy_above_hull_meV_per_atom": 0, "magnetic_order": "none"}, "notes_on_the_results": {"notes": ["The Born charges, as means over directions and each element's atoms, are 1.21 for K, 2.09 for Zn, 0.78 for H, 3.32 for P and −1.60 for O. A line's dipole needn't follow from the mean Born charges, since their principal values run from 0.24 to 1.74 for H and from −2.82 to −0.86 for O."]}, "run_times": {"this_property": ["r²SCAN DFPT Γ-point phonons, permittivity and Born charges with their ground state (28 atoms, 24 k-points, further k-points of its own for the field's response): 63 s on 16 vCPUs (AMD EPYC)."]}}